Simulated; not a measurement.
{"material": "amorphous SiO₂/largely crystalline HfO₂ with an oxide layer of 75% Mg and 25% Sr", "family": "dipole layers between amorphous silica and largely crystalline hafnia", "design": {"dopant": "Sr", "codopant": "Mg", "share": 75}, "added_cations_1e14_per_cm2": {"Mg": 5.44, "Sr": 1.81}, "method": "Learned potentials made this structure. NEP89 quenched the two films, and PET-MAD relaxed them, and then, with every mass set to 25 u, melted the middle of the stack at 5000 K, held it at 3200 K for 4.5 ps, cooled it to 1400 K in 9 ps and then to 100 K, and relaxed it. r²SCAN at 500 eV (PAW, Γ point, dipole correction) then relaxed it for up to 12 steps, towards 0.12 eV/Å. Atoms tagged 0 stayed where the potentials put them, and those tagged 2 moved as one body. The undoped stacks' and crystalline oxides' values were calculated beforehand in the DFT code, with the same PAW files. A threshold shift is the vacuum step of a blank, which is the same stack with a layer of HfO₂, less this stack's.", "check_against_measurements": "This method missed its check: for six elements, differences between mean shifts were 0.32 V off, where 0.25 was allowed and predicting no change gives 0.44. That supports a large change's direction, and not its size. The other quantities are unchecked. Measured with Sr alone, in other stacks: the most negative of five caps of unknown dose (Kirsch et al., Applied Physics Letters, 2008), whose shifts were 0.25 to 0.6 V in size (Sivasubramani et al., VLSI Symposium 2007).", "limits": "There is no silicon channel, gate metal or fixed charge, and the layer was put at the interface by hand. The potentials have no explicit long-range electrostatics. PET-MAD's energies favour large dipoles more than r²SCAN's do, so it probably exaggerates differences between layers. The slab's free faces can set its gap. The melt's height is fixed by an assumed volume for each oxide, which the added thickness mostly repeats.", "note": "This is one small glass. Its step scatters from glass to glass by 0.6 to 1.2 V, depending on the layer, so only the mean of many is a prediction. A state's shares are as the DFT code divides it among the atoms, and another division would give other shares.", "zero_of_the_shifts": "The blank only adds HfO₂ to HfO₂, which should shift nothing, yet its vacuum step lies 0.26 ± 0.05 V from that of the stack with no layer, for an unknown cause. So the zero of these shifts is unsure by about that much, and those from the blank were mostly more negative than the measured ones.", "threshold_shift_of_all_cells_V": {"mean": -0.595, "standard_error": 0.08, "cells": 128, "mean_from_the_stack_with_no_layer": -0.33}, "r2SCAN": {"vacuum_step_hafnia_less_silica_eV": -0.371, "slab_gap_eV": 3.947, "highest_filled_state_shares": {"O": 0.94, "Si": 0.01, "Hf": 0.03, "Mg": 0.01, "Sr": 0.02}, "lowest_empty_state_shares": {"O": 0.38, "Si": 0.0, "Hf": 0.62, "Mg": 0.0, "Sr": 0.0}, "threshold_shift_V": -1.052, "largest_force_left_eV_per_angstrom": 0.201, "dopants": {"Mg": {"effective_coordination_number": 4.47, "oxygen_bond_angstrom": 2.035, "share_of_its_oxygens_on_Si": 0.57, "share_of_its_oxygens_on_Hf": 0.57}, "Sr": {"effective_coordination_number": 3.8, "oxygen_bond_angstrom": 2.459, "share_of_its_oxygens_on_Si": 0.83, "share_of_its_oxygens_on_Hf": 0.17}}, "Si_O_Si_bridges": 40, "oxygens_on_one_Si": 16, "O_O_bonds": 0}, "structure_from_the_learned_potentials": {"cell_angstrom": [10.5, 10.5, 28.0], "elements": "O O Si O O O O O O Si Si O Si Si Si O O O Si O O O Si O O O Si Si O O Si O O O Si O Si O O Si O O O O O Si O Si O Si Si O O Si Si Si O O O O O Si O O O O Si Si O O O O Hf Hf O Hf O O Hf O Hf O O Hf Hf O Hf O Hf O O O O O O Hf O O O O O Hf O Hf O O Hf Hf O O Hf O O O O O O O O O Hf O O O O Hf O O Hf Hf Hf O O Hf O Hf Hf O O O O O Hf O Mg O O O Mg O Mg Mg Sr Mg Mg O O O Sr O", "tags": "1000010001111101010001000001111010010001110111011001110010010001001010101112121211112221212222111111221111212121222121221211221211112222222211221111111111111111", "positions_angstrom": [[5.31, 4.494, 10.026], [2.27, 1.735, 8.227], [4.449, 5.534, 6.029], [8.019, 7.15, 5.037], [8.524, 3.012, 6.261], [9.908, 5.699, 10.067], [5.318, 6.712, 5.288], [0.569, 9.319, 8.477], [6.514, 10.289, 7.527], [2.989, 0.832, 9.394], [1.85, 9.047, 14.515], [5.091, 6.803, 11.378], [5.502, 0.724, 11.251], [0.899, 2.38, 10.945], [6.81, 8.898, 8.344], [8.628, 10.351, 12.512], [5.598, 1.404, 5.664], [8.343, 9.049, 8.972], [6.651, 0.181, 5.929], [6.735, 7.722, 7.235], [9.37, 0.597, 7.68], [5.352, 9.851, 14.878], [8.494, 4.187, 7.374], [1.124, 5.967, 8.152], [9.398, 8.479, 6.728], [2.342, 7.92, 7.006], [1.857, 1.486, 6.639], [8.452, 1.286, 11.797], [4.482, 1.044, 10.007], [2.639, 4.348, 14.299], [5.994, 0.371, 15.96], [7.057, 4.287, 8.074], [3.308, 4.856, 11.71], [2.818, 5.676, 5.935], [5.484, 4.293, 8.419], [0.293, 9.118, 15.087], [4.62, 2.615, 6.162], [8.17, 0.663, 5.492], [8.886, 5.684, 6.958], [5.899, 8.188, 11.132], [2.042, 7.405, 14.758], [5.755, 4.544, 12.714], [1.88, 10.378, 6.407], [5.234, 9.594, 11.73], [9.85, 1.782, 11.016], [0.17, 4.72, 9.077], [4.791, 5.529, 7.625], [2.096, 4.519, 12.79], [5.842, 8.515, 9.542], [1.972, 9.331, 7.641], [1.638, 6.504, 6.686], [7.063, 1.047, 10.852], [1.355, 3.073, 12.344], [4.876, 5.152, 11.491], [9.27, 1.555, 6.357], [6.573, 7.714, 5.615], [2.337, 9.451, 13.053], [0.367, 1.914, 6.08], [4.869, 4.063, 5.43], [7.41, 8.056, 11.667], [4.868, 2.918, 7.763], [9.285, 6.987, 6.075], [3.149, 9.836, 8.633], [5.047, 1.423, 12.627], [9.59, 3.572, 8.402], [6.321, 9.27, 5.142], [8.443, 8.738, 12.8], [9.541, 9.507, 7.984], [1.911, 1.122, 10.593], [3.066, 2.214, 5.842], [1.09, 3.617, 9.863], [0.346, 6.641, 5.684], [1.285, 1.542, 18.567], [8.579, 3.112, 18.963], [8.469, 4.674, 17.845], [3.134, 0.772, 21.426], [6.6, 0.658, 19.353], [8.384, 9.864, 20.947], [4.91, 1.812, 18.826], [6.632, 7.459, 22.96], [8.372, 6.636, 18.424], [7.332, 6.778, 16.663], [9.864, 0.943, 19.321], [6.262, 8.083, 15.583], [10.133, 6.02, 21.437], [3.13, 4.645, 22.911], [8.387, 3.355, 22.534], [9.9, 6.671, 16.694], [4.885, 8.606, 22.531], [6.602, 6.117, 19.303], [1.385, 7.136, 21.145], [4.882, 1.89, 21.14], [4.884, 7.138, 21.143], [3.132, 9.896, 22.894], [10.232, 6.141, 19.31], [3.295, 6.636, 16.245], [1.122, 10.15, 17.788], [9.068, 5.964, 13.988], [7.692, 8.469, 14.206], [1.87, 5.216, 16.891], [10.132, 7.458, 22.96], [3.134, 6.019, 21.437], [3.158, 0.652, 19.159], [1.345, 5.054, 18.778], [4.527, 8.206, 17.031], [8.366, 1.766, 17.492], [6.633, 6.022, 21.434], [0.22, 8.451, 16.982], [10.138, 2.205, 22.954], [4.905, 6.868, 14.795], [8.384, 8.609, 22.532], [4.811, 0.742, 17.074], [8.389, 4.614, 20.954], [1.388, 1.889, 21.135], [1.379, 9.861, 20.947], [0.168, 3.36, 18.887], [6.636, 9.901, 22.903], [3.172, 5.866, 19.299], [4.889, 9.862, 20.948], [10.138, 4.648, 22.912], [3.17, 9.693, 17.437], [3.134, 2.202, 22.96], [6.327, 3.288, 18.881], [7.114, 4.101, 15.073], [4.879, 4.612, 20.955], [4.883, 3.355, 22.536], [2.773, 9.945, 15.525], [6.634, 4.648, 22.905], [4.945, 4.908, 18.737], [8.24, 10.468, 18.51], [8.695, 5.21, 15.693], [3.626, 3.294, 18.778], [8.382, 7.138, 21.143], [10.136, 0.77, 21.427], [6.634, 2.208, 22.957], [1.384, 8.605, 22.532], [6.634, 0.773, 21.429], [3.136, 7.456, 22.963], [10.133, 9.899, 22.902], [8.385, 1.889, 21.141], [4.668, 5.187, 16.786], [9.885, 3.623, 15.544], [1.386, 3.354, 22.533], [1.384, 4.61, 20.952], [1.384, 3.645, 15.718], [8.118, 2.499, 12.794], [1.724, 2.147, 16.873], [9.06, 8.643, 18.243], [5.411, 5.008, 14.851], [6.615, 1.596, 15.182], [4.097, 10.275, 13.438], [6.326, 2.716, 13.536], [8.637, 4.881, 12.027], [8.321, 2.424, 15.592], [0.214, 6.917, 13.911], [9.886, 8.084, 12.522], [7.064, 9.91, 16.782], [2.086, 7.88, 17.459], [0.927, 7.478, 10.871], [1.026, 5.711, 12.571]]}, "structure_after_r2SCAN": {"cell_angstrom": [10.5, 10.5, 28.0], "elements": "O O Si O O O O O O Si Si O Si Si Si O O O Si O O O Si O O O Si Si O O Si O O O Si O Si O O Si O O O O O Si O Si O Si Si O O Si Si Si O O O O O Si O O O O Si Si O O O O Hf Hf O Hf O O Hf O Hf O O Hf Hf O Hf O Hf O O O O O O Hf O O O O O Hf O Hf O O Hf Hf O O Hf O O O O O O O O O Hf O O O O Hf O O Hf Hf Hf O O Hf O Hf Hf O O O O O Hf O Mg O O O Mg O Mg Mg Sr Mg Mg O O O Sr O", "tags": "1000010001111101010001000001111010010001110111011001110010010001001010101112121211112221212222111111221111212121222121221211221211112222222211221111111111111111", "positions_angstrom": [[5.212, 4.507, 9.994], [2.27, 1.735, 8.227], [4.449, 5.534, 6.029], [8.019, 7.15, 5.037], [8.524, 3.012, 6.261], [10.008, 5.698, 10.104], [5.318, 6.712, 5.288], [0.569, 9.319, 8.477], [6.514, 10.289, 7.527], [2.976, 0.824, 9.381], [1.648, 9.118, 14.235], [5.006, 6.849, 11.318], [5.445, 0.734, 11.217], [0.894, 2.366, 10.904], [6.81, 8.898, 8.344], [8.682, 10.305, 12.365], [5.598, 1.404, 5.664], [8.334, 9.056, 8.965], [6.651, 0.181, 5.929], [6.735, 7.722, 7.235], [9.37, 0.597, 7.68], [5.225, 9.872, 14.666], [8.494, 4.187, 7.374], [1.124, 5.967, 8.152], [9.398, 8.479, 6.728], [2.342, 7.92, 7.006], [1.857, 1.486, 6.639], [8.415, 1.263, 11.784], [4.469, 1.077, 9.948], [2.775, 4.383, 14.179], [5.866, 0.39, 15.744], [7.057, 4.287, 8.074], [3.104, 5.082, 11.565], [2.818, 5.676, 5.935], [5.484, 4.293, 8.419], [0.152, 9.281, 14.895], [4.62, 2.615, 6.162], [8.17, 0.663, 5.492], [8.886, 5.684, 6.958], [5.846, 8.213, 11.078], [1.867, 7.495, 14.51], [5.454, 4.493, 12.629], [1.88, 10.378, 6.407], [5.163, 9.614, 11.658], [9.805, 1.876, 11.028], [0.201, 4.733, 9.065], [4.791, 5.529, 7.625], [2.064, 4.547, 12.74], [5.786, 8.524, 9.488], [1.972, 9.331, 7.641], [1.638, 6.504, 6.686], [7.011, 1.09, 10.858], [1.368, 3.077, 12.297], [4.729, 5.218, 11.406], [9.27, 1.555, 6.357], [6.573, 7.714, 5.615], [2.154, 9.445, 12.75], [0.367, 1.914, 6.08], [4.869, 4.063, 5.43], [7.361, 8.105, 11.562], [4.868, 2.918, 7.763], [9.285, 6.987, 6.075], [3.149, 9.836, 8.633], [4.901, 1.447, 12.543], [9.59, 3.572, 8.402], [6.321, 9.27, 5.142], [8.402, 8.71, 12.709], [9.541, 9.507, 7.984], [1.878, 1.092, 10.571], [3.066, 2.214, 5.842], [1.107, 3.583, 9.818], [0.346, 6.641, 5.684], [1.139, 1.637, 18.277], [8.43, 3.148, 18.649], [8.391, 4.778, 17.596], [2.994, 0.905, 21.135], [6.506, 0.831, 19.062], [8.243, 9.996, 20.656], [4.766, 1.917, 18.539], [6.492, 7.592, 22.669], [8.196, 6.702, 18.202], [7.189, 6.836, 16.457], [9.72, 1.048, 19.04], [6.089, 8.101, 15.353], [9.993, 6.152, 21.146], [2.989, 4.778, 22.62], [8.246, 3.488, 22.242], [9.813, 6.79, 16.123], [4.744, 8.739, 22.24], [6.437, 6.235, 19.035], [1.244, 7.268, 20.854], [4.742, 2.023, 20.849], [4.744, 7.271, 20.851], [2.991, 10.029, 22.603], [10.121, 6.285, 18.982], [3.127, 6.735, 15.992], [0.991, 10.258, 17.484], [8.652, 6.027, 13.733], [7.592, 8.576, 14.095], [1.684, 5.325, 16.612], [9.992, 7.591, 22.669], [2.993, 6.152, 21.146], [3.016, 0.76, 18.868], [1.202, 5.14, 18.504], [4.362, 8.294, 16.758], [8.293, 1.827, 17.164], [6.492, 6.155, 21.143], [0.069, 8.513, 16.747], [9.997, 2.338, 22.663], [4.74, 6.907, 14.54], [8.243, 8.742, 22.241], [4.656, 0.811, 16.807], [8.248, 4.747, 20.663], [1.247, 2.022, 20.844], [1.239, 9.994, 20.656], [0.025, 3.451, 18.601], [6.496, 10.034, 22.612], [3.022, 5.98, 19.014], [4.749, 9.995, 20.657], [9.998, 4.78, 22.62], [3.008, 9.809, 17.137], [2.993, 2.335, 22.669], [6.181, 3.402, 18.557], [6.822, 4.106, 14.914], [4.739, 4.744, 20.664], [4.743, 3.488, 22.244], [2.657, 10.027, 15.172], [6.494, 4.781, 22.614], [4.786, 5.005, 18.473], [8.108, 10.534, 18.239], [8.37, 5.241, 15.44], [3.472, 3.392, 18.514], [8.242, 7.271, 20.852], [9.995, 0.903, 21.136], [6.493, 2.341, 22.665], [1.244, 8.738, 22.24], [6.493, 0.906, 21.137], [2.996, 7.588, 22.672], [9.993, 10.032, 22.611], [8.245, 2.022, 20.849], [4.474, 5.289, 16.552], [9.715, 3.76, 15.143], [1.246, 3.487, 22.242], [1.244, 4.743, 20.661], [1.218, 3.757, 15.475], [8.068, 2.391, 12.882], [1.572, 2.244, 16.581], [8.919, 8.689, 17.988], [5.039, 4.961, 14.602], [6.528, 1.579, 14.972], [3.885, 10.327, 13.333], [6.169, 2.758, 13.409], [9.104, 4.575, 12.067], [8.26, 2.405, 15.192], [-0.102, 6.881, 14.061], [9.849, 8.038, 12.527], [6.891, 9.933, 16.608], [1.944, 7.99, 17.2], [1.084, 7.47, 11.113], [0.844, 5.595, 12.752]]}, "run_times": ["melt and quench of 2 cells with the learned potential PET-MAD, 64 runs (160 atoms): 2,382 to 5,599 s each on 4 vCPUs (AMD EPYC, Intel Xeon).", "r²SCAN relaxation, 128 runs (160 atoms): 110 to 929 s each on 16 vCPUs (AMD EPYC, Intel Xeon).", "HSE06 single point, 4 runs (160 atoms): 426 to 671 s each on 16 vCPUs (AMD EPYC)."]}